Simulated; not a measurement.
{"formula": "C3H5N4NaO6", "space_group": "P2_1/c", "property": "effective masses", "method": {"name": "r²SCAN+rVV10 without spin–orbit coupling or phonons, as the bare bands' conductivity masses, averaged over each edge's carriers at 300 K", "program": "The DFT code and BoltzTraP2 26.3.1"}, "notes": ["A carrier's mass is the harmonic mean over directions.", "The distance to the next band is the least at one k-point, among the states within 0.1 eV of the edge.", "A density-of-states mass gives the effective density of states at 300 K, and can lie under the conductivity mass where a band isn't parabolic.", "Values are capped at 50 mₑ. A heavier mass is only rough, and the interpolation's noise can make it far too light.", "Coordinates of k are in the reciprocal axes of the conventional cell.", "The remaining notes are on the crystal's structure and ground state.", "The gap in r²SCAN+rVV10 is typically 20 to 30% too narrow, by our tests."], "caution": "Some of these results are doubtful; see the notes after them.", "structure": {"cell": {"a": 3.484, "b": 24.56, "c": 8.661, "beta": 94.59}, "sites": [["Na", "4e", 0.0049, 0.1985, 0.3069], ["C", "4e", -0.0038, 0.1199, 0.7462], ["C", "4e", 0.0607, 0.0317, 0.7925], ["C", "4e", 0.217, 0.0591, 0.9189], ["O", "4e", 0.1219, 0.7389, 0.932], ["O", "4e", 0.1433, 0.1016, 0.2472], ["O", "4e", 0.4648, 0.6883, 0.4103], ["O", "4e", 0.4962, 0.7328, 0.6281], ["O", "4e", 0.4823, 0.0514, 0.4134], ["O", "4e", 0.4975, 0.1397, 0.4345], ["N", "4e", 0.0747, 0.5704, 0.8125], ["N", "4e", 0.1729, 0.1136, 0.8873], ["N", "4e", 0.3617, 0.728, 0.4904], ["N", "4e", 0.3744, 0.0974, 0.3642], ["H", "4e", 0.0318, 0.5111, 0.2675], ["H", "4e", 0.0776, 0.658, 0.8104], ["H", "4e", 0.2253, 0.5627, 0.9187], ["H", "4e", 0.2768, 0.1444, 0.9607], ["H", "4e", 0.35, 0.0454, 0.0282]], "relaxed_in": "r²SCAN+rVV10", "starting_structure": "a measured one from the Crystallography Open Database"}, "values": {"electron_mass_mₑ": 22, "electron_masses_by_direction_mₑ": {"at 2° from c": 11, "at 2° from the normal to the bc plane": 23, "along b": "over 50"}, "electron_mass_within_layers_mₑ": 15, "electron_density_of_states_mass_mₑ": 17, "effective_density_of_conduction_states_at_300_K_per_cm3": 1.8e+21, "conduction_bottom_at": "near k = (0.28, 0, 0.11)", "distance_to_the_next_conduction_band_eV": 0.0, "hole_mass_mₑ": 3.2, "hole_masses_by_direction_mₑ": {"along a": 1.1, "normal to the ab plane": "over 50", "along b": "over 50"}, "hole_mass_within_layers_mₑ": 2.1, "hole_density_of_states_mass_mₑ": 6.4, "effective_density_of_valence_states_at_300_K_per_cm3": 4.1e+20, "valence_top_at": "Γ", "distance_to_the_next_valence_band_eV": 0.0}, "ground_state": {"method": "r²SCAN+rVV10", "program": "dft", "energy_above_hull_meV_per_atom": 520, "magnetic_order": "none"}, "notes_on_the_results": {"notes": ["Electrons, whose edge lies at a point near k = (0.28, 0, 0.11): 11.2 mₑ at 2° from c, 22.7 at 2° from the normal to the bc plane and 2200 along b, with a harmonic mean of 22.4. Within the layers the mass runs from 11.2 mₑ at 2° from c to 22.7 at 2° from the normal to the bc plane, with a harmonic mean of 15.0. Their density-of-states mass, with all bands and valleys, is 17.1 mₑ. Two bands meet at the edge, to within 5 meV.", "Holes, whose edge lies at Γ: 1.06 mₑ along a, 350 normal to the ab plane and 18000 along b, with a harmonic mean of 3.16. Within the layers the mass runs from 1.06 mₑ along a to 350 normal to the ab plane, with a harmonic mean of 2.11, or 2.07 with the heavier counted as 50. Their density-of-states mass, with all bands and valleys, is 6.42 mₑ. Two bands meet at the edge, to within 5 meV.", "The remaining notes are on the crystal's structure and ground state.", "Its volume ends 6% smaller than in the measured structure from which it began. The calculation leaves out thermal and zero-point expansion."], "on_the_method": {"known_error": "We have no test on bands as narrow as its electrons' and holes', whose masses depend strongly on the functional, and whose real carriers often hop as small polarons."}}, "run_times": {"this_property": ["r²SCAN+rVV10 single point with band energies, 6 runs (76 atoms, 21 k-points): from 11 s (bands at 1 k-point) to 98 s (bands at 320 k-points) on 16 vCPUs (AMD EPYC), summing to 5.8 min.", "BoltzTraP2, band interpolation and Boltzmann transport (76 atoms, 16 bands, 280 irreducible k-points): 6 s on 4 vCPUs (AMD EPYC).", "Together these used 93 vCPU-minutes."]}}